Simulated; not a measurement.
{"formula": "HfCo4Sn", "space_group": "F-43m", "property": "relaxed structure and formation energy", "method": {"name": "r²SCAN", "program": "dft", "known_error": "On magnetic metals in our tests, it missed measured formation enthalpies by 0.08 eV per atom and volumes by 2% on average. Its competing phases and elements may have used any of our builds. Put on one zero, their energies agreed within 0.13 meV per atom in nine of ten, but about one magnetic run in fifty ended in another state."}, "notes": ["A learned potential took the relaxation's first steps, and DFT finished it. No distortion of lower symmetry was looked for, except any that an order of spins or orbitals brings, so the crystal may be unstable against one.", "The values with spin–orbit coupling rest on a further run, with no atom moved and the spins started along c. All the others leave it out.", "The hull is built from a list of measured and predicted phases of these elements, in the same method. Most of those were relaxed by a learned potential and then loosely by DFT, which in a few left the potential's cell as it was.", "In our tests the cohesive energies of 22 transition metals missed by 0.4 eV per atom on average, and a compound carries its elements' errors in proportion.", "The states at the Fermi level are averaged over about 0.1 eV.", "The formation energy is relative to hcp Hf, ferromagnetic fcc Co (lower in r²SCAN than its usual form) and grey Sn.", "Our list of phases has no other structure of this formula, so none was compared.", "r²SCAN puts the magnetic metals Cr, Fe and Co too low in energy beside many of their compounds, so one that has been made can seem unstable, most of all where that element is among its competing phases. In our tests, the formation energies of CoSb, Co₂P, Zr₂Co, HfCo₂, FeGe, FeSi and Cr₃Si lay about 0.1 to 0.2 eV per atom above measured ones, but those of Pt's alloys with Cr or Fe (CrPt₃, FePt, FePt₃ and Fe₃Pt) lay about as far below. r²SCAN puts grey tin, the reference for Sn, about 0.1 eV per atom too far below white tin, the metal (against the real difference in Mehl et al., arXiv:2010.07168). So a metal's formation energy can be about 0.1 eV too high for each Sn atom, as our fit to measured intermetallics also finds, with a wide scatter. That changes its energy above the hull only where elemental Sn is a competing phase.", "r²SCAN can give a metal moments that are too large, or that the real one lacks, and can choose the wrong order."], "structure": {"cell": {"a": 6.909}, "sites": [["Hf", "4a", 0, 0, 0], ["Co", "16e", 0.6265, 0.6265, 0.6265], ["Sn", "4c", 0.25, 0.25, 0.25]], "relaxed_in": "r²SCAN", "before_relaxation": {"source": "a calculated one from the Alexandria database", "space_group": "F-43m", "cell": {"a": 6.883}, "sites": [["Hf", "4a", 0, 0, 0], ["Co", "16e", 0.6249, 0.6249, 0.6249], ["Sn", "4c", 0.25, 0.25, 0.25]]}}, "values": {"formation_energy_eV_per_atom": -0.155, "energy_above_hull_meV_per_atom": 105, "cohesive_energy_eV_per_atom": 4.91, "band_gap_eV": 0.0, "states_at_fermi_level_per_eV_per_atom": 1.05, "unenhanced_sommerfeld_coefficient_mJ_per_K2_per_mol_of_atoms": 2.47, "density_g_per_cm3": 10.73, "volume_Å3_per_atom": 13.74, "magnetic_order": "ferromagnetic", "kind_of_order_is_decided_in_this_method": true, "net_moment_μB_per_formula_unit": 6.02, "formation_energy_with_spin_orbit_eV_per_atom": -0.156, "band_gap_with_spin_orbit_eV": 0.0, "states_at_fermi_level_with_spin_orbit_per_eV_per_atom": 1.04, "dimensions_of_bonding": 3, "is_polar": false, "nearest_neighbours_Å": {"Co–Co": 2.41, "Hf–Co": 2.86, "Co–Sn": 2.87}, "neighbours": {"Hf": "12 Co at 2.86 Å and 4 Sn at 2.99 Å", "Co": "6 Co (3 at 2.41 and 3 at 2.47 Å), 3 Hf at 2.86 Å and 3 Sn at 2.87 Å [icosahedron]", "Sn": "12 Co at 2.87 Å and 4 Hf at 2.99 Å"}, "lowest_mixture_of_other_formulas": [{"formula": "Co2HfSn", "space_group": "Fm-3m", "share_of_atoms": 0.667, "formation_energy_eV_per_atom": -0.39, "structure_is_from": "the Materials Project"}, {"formula": "Co", "share_of_atoms": 0.333}], "energy_above_that_mixture_meV_per_atom": 105}, "run_times": {"relaxation_and_ground_state": ["The learned potential PET-OMat, first guess at the structure, which DFT may not use (6 atoms): 8 s on 4 vCPUs (Intel Xeon).", "r²SCAN single point, 2 runs (6 atoms, spin-polarised): 21 s (5×5×5 k-mesh) and 23 s (7×7×7 k-mesh, light settings) on 4 vCPUs (Intel Xeon).", "r²SCAN relaxation (6 atoms, 8×8×8 k-mesh, spin-polarised, 6 steps): 24 s on 4 vCPUs (Intel Xeon).", "r²SCAN relaxation, 5 runs (spin-polarised): from 7 s (6 atoms, 8×8×8 k-mesh, 2 steps) to 53 s (12 atoms, 256 k-points, 7 steps) on 16 vCPUs, summing to 1.7 min.", "r²SCAN single point, 12 runs: from 8 s (6 atoms, 7×7×7 k-mesh, light settings) to 53 s (12 atoms, 216 k-points, spin-polarised, light settings) on 4 vCPUs (Intel Xeon), summing to 4.8 min.", "r²SCAN single point, 2 runs (12 atoms, 500 k-points, spin-polarised): 9 to 11 s each on 16 vCPUs (AMD EPYC).", "r²SCAN single point with band energies (6 atoms, 10×10×10 k-mesh, bands at 108 k-points, spin-polarised): 49 s on 4 vCPUs (Intel Xeon).", "r²SCAN single point with density of states (6 atoms, 6×6×6 k-mesh, 12×12×12 k-mesh for the density of states, spin-polarised): 23 s on 4 vCPUs (Intel Xeon).", "r²SCAN+SOC single point with density of states (6 atoms, 6×6×6 k-mesh, 12×12×12 k-mesh for the density of states): 23 s on 16 vCPUs (Intel Xeon).", "Together these used 68 vCPU-minutes."]}}